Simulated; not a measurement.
{"formula": "Zn6GaAl12", "space_group": "R-3", "property": "optical response and colour of a metal", "method": {"name": "r²SCAN", "program": "dft", "known_error": "In our tests on 21 metals, its reflectance near 633 nm missed the measured one by 4 percentage points in the median, but by 19 to 28 in copper, TiN and AuAl₂, and in an earlier test by 38 in VN."}, "notes": ["The spectrum is that of independent particles, without local fields or spin–orbit coupling. The free electrons' damping isn't calculated, but taken as 0.1 eV. The transitions between bands are smeared by 0.1 eV, and their lifetimes, which would smooth peaks and dips, are left out.", "A reflectance is a flat surface's at normal incidence, and the colour is that of its mirror reflection in daylight. They and ε are means over polarisations. The film is free-standing and has that mean ε, and the sunlight is AM1.5G. The sphere is far smaller than the wavelength, and a value for a range is a mean over photon energy. The dip is the lowest clear local minimum from 390 to 750 nm, and its place is only rough.", "The lowest plasmon is taken as the first energy at which ε₁ rises through zero with an ε₂ under 2, or under 5 if that zero is sharp. The strongest peak of energy loss can lie far higher. Over 8 eV ε₁ often grazes zero, so the plasmon can be many eV wide, and another zero could have counted. Its energy hasn't been tested against measurement."], "structure": {"cell": {"a": 12.291, "c": 6.811}, "sites": [["Zn", "18f", 0.0341, 0.2796, 0.3305], ["Ga", "3a", 0, 0, 0], ["Al", "18f", 0.0152, 0.1406, 0.6651], ["Al", "18f", 0.0672, 0.5618, 0.6684]], "relaxed_in": "r²SCAN", "starting_structure": "a calculated one from the Alexandria database"}, "values": {"unscreened_plasma_energy_of_free_electrons_eV": 9.77, "least_unscreened_plasma_energy_over_polarisations_eV": 9.68, "polarisation_of_plasmon_and_onset": "none, as they are those of the mean ε", "lowest_plasmon_eV": 15.21, "interband_onset_eV": null, "reflectance_percent": {"450 nm": 88, "550 nm": 86, "633 nm": 82, "650 nm": 81}, "permittivity_at_633_nm": {"ε1": -40, "ε2": 39}, "dip_in_reflectance": {"wavelength_nm": 700, "reflectance_percent": 79}, "interband_ε2": {"0.5 eV": 178, "0.75 eV": 52, "1 eV": 23, "1.25 eV": 15, "1.5 eV": 17, "2 eV": 37, "3 eV": 8.3, "5 eV": 1.3}, "plasmonic_quality_−ε1/ε2_at_633_nm": 1.0, "colour_CIELAB": {"L*": 94, "a*": -1, "b*": -2, "C*": 2}, "sunlight_absorbed_by_an_opaque_piece_percent": 11, "daylight_through_a_10_nm_film_percent": 7, "width_of_hyperbolic_range_eV": 0.0, "absorption_of_a_small_sphere_in_water_um2_per_um3": {"400 to 700 nm": 3.5, "700 to 1350 nm": 1.2}, "mean_interband_ε2_from_800_to_2500_nm": 41}, "ground_state": {"method": "r²SCAN", "program": "dft", "energy_above_hull_meV_per_atom": 49, "magnetic_order": "none"}, "notes_on_the_results": {"notes": ["The free electrons' plasma energy is 9.77 eV (9.7 across c and 10.0 along c). With the transitions between bands, the lowest plasmon lies at 15.21 eV, where the mean ε₁ rises through zero and ε₂, with the free electrons' part, is 0.27.", "Up to 8 eV, the mean ε₂ of the transitions between bands has a local peak of 40 at 1.9 eV. It is already over 1 at 0.3 eV, the lowest energy that is looked at, so no onset is given. A clear window, in which it stays under 1 just above the plasmon, is looked for only where the plasmon lies under 5 eV.", "Between 0.5 and 5 eV, a small sphere of it in water absorbs with its most prominent peak at 1.72 eV, where its cross-section for each volume is 3.3 μm² per μm³ and ε is −30 + 34i for the polarisation that absorbs most. By 5 eV that cross-section has risen further, to 26. The sphere's plasmon needs ε₁ near −3.5 and a small ε₂."]}, "run_times": {"this_property": ["r²SCAN single point with independent-particle optics (19 atoms, 224 k-points, 156 bands, k·p interpolation between the k-points): 49 s on 16 vCPUs (AMD EPYC)."]}}